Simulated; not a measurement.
{"formula": "Tl2PdI2Br2", "space_group": "Pmm2", "property": "band gap", "method": {"name": "HSE06, without phonons or spin–orbit coupling, but for the values that name the coupling", "program": "dft", "known_error": "In our tests on nine compounds of Pd, Pt or Ir without moments, none an oxide, fluoride or chloride, HSE06 missed the measured gap by 0.3 eV on average, either way."}, "notes": ["HSE06's band edges were sought on its k-mesh, at points where the ground state's bands lie at or near their edges, and where its own levels pointed to a narrower gap. So a place that symmetry doesn't fix is usually taken from those bands, and is only rough.", "The change that spin–orbit coupling makes to the gap is from HSE06 made self-consistent with it.", "In our tests on five halides of Tl or Pb, HSE06's gap with the coupling was 0.4 to 1.0 eV narrower than the measured one.", "Coordinates of k are in the reciprocal axes of the conventional cell."], "structure": {"cell": {"a": 4.346, "b": 7.659, "c": 7.642}, "sites": [["Tl", "1a", 0, 0, 0], ["Tl", "1b", 0, 0.5, 0.4511], ["Pd", "1c", 0.5, 0, 0.4744], ["I", "2h", 0.5, 0.2401, 0.7149], ["Br", "2h", 0.5, 0.2297, 0.2442]], "relaxed_in": "r²SCAN+rVV10", "starting_structure": "a calculated one from the Open Quantum Materials Database"}, "values": {"band_gap_eV": 1.31, "gap_type": "indirect", "valence_top_at": "Γ", "conduction_bottom_at": "zone-boundary point k = (0, 0.5, 0.5)", "least_direct_gap_eV": 1.7, "least_direct_gap_at": "near k = (0.13, 0.5, 0.5)", "band_gap_with_spin_orbit_eV": 1.21, "least_direct_gap_with_spin_orbit_eV": 1.51}, "ground_state": {"method": "r²SCAN+rVV10", "program": "dft", "energy_above_hull_meV_per_atom": 57, "band_gap_eV": 0.63, "band_gap_with_spin_orbit_eV": 0.53, "magnetic_order": "none"}, "run_times": {"this_property": ["HSE06 single point with band energies, 2 runs (7 atoms): 16 s (16 k-points, bands at 1 k-point) and 20 s (54 k-points, bands at 5 k-points) on 16 vCPUs (Intel Xeon).", "HSE06+SOC single point with band energies (7 atoms, 16 k-points, bands at 1 k-point): 29 s on 16 vCPUs (AMD EPYC).", "Together these used 17 vCPU-minutes."]}}